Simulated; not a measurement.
{"formula": "ZnAl2Se2S2", "space_group": "C2", "property": "Seebeck coefficient against doping and temperature", "of": {"carriers": "electrons"}, "method": {"name": "Boltzmann equation at a constant relaxation time, on r²SCAN's bands with spin–orbit coupling", "program": "The DFT code and BoltzTraP2 26.3.1", "known_error": "In our only tests with gaps over 1 eV in r²SCAN, on three oxides and TiCoSb, whose gaps reach 2.2 eV, it fell short of all 14 measured coefficients, typically by a third."}, "notes": ["BoltzTraP2 interpolated the bands from 519 k-points that symmetry leaves distinct, and misses further points near the edges by about 1 meV.", "Each mass is that of one parabolic band with as many electrons and the same conductivity or Seebeck coefficient.", "The values without an axis are for grains of all orientations side by side. In so low a symmetry the axes are the conductivity's principal ones, which are found anew at each doping and temperature.", "While one sign of carrier conducts, the coefficient depends on how the relaxation time changes with energy, and not on its length. The second set of values has scattering in proportion to the density of states, which in doped crystals missed measurements by more, nearly always falling short, and sometimes had the wrong sign.", "Doping only moves the Fermi level in the static crystal's bands, which is crude at 10²¹ per cm³. Phonon drag and polarons are left out, and whether the crystal can be so doped or so heated isn't calculated.", "The remaining notes are on the crystal's structure and ground state.", "The gap in r²SCAN is typically 20 to 30% too narrow, by our tests."], "caution": "Some of these results are doubtful; see the notes after them.", "values": {"net_doping_per_cm3": [1e+18, 1e+19, 1e+20, 1e+21], "seebeck_coefficient_microvolt_per_K": {"300 K": [-346, -164, -56, null], "600 K": [-450, -259, -124, null], "900 K": [-536, -343, -188, -100]}, "seebeck_coefficient_with_scattering_by_density_of_states_microvolt_per_K": {"300 K": [-291, -118, -12, null], "600 K": [-381, -191, -39, null], "900 K": [-438, -243, -75, -20]}, "seebeck_coefficient_by_axis_microvolt_per_K": {"best conducting": {"300 K": [-350, -167, -54, null], "600 K": [-451, -259, -114, null], "900 K": [-527, -333, -172, -96]}, "second": {"300 K": [-341, -158, -56, null], "600 K": [-445, -255, -128, null], "900 K": [-539, -347, -205, -117]}, "third": {"300 K": [-345, -163, -61, null], "600 K": [-455, -265, -139, null], "900 K": [-550, -358, -200, -89]}}, "conductivity_over_relaxation_time_1e18_per_ohm_m_s": {"300 K": [0.089, 0.87, 7.4, null], "600 K": [0.082, 0.81, 7.2, null], "900 K": [0.076, 0.75, 6.9, 56]}, "conductivity_over_relaxation_time_by_axis_1e18_per_ohm_m_s": {"best conducting": {"300 K": [0.13, 1.3, 12, null], "600 K": [0.12, 1.2, 11, null], "900 K": [0.11, 1.1, 10, 68]}, "second": {"300 K": [0.073, 0.69, 5.4, null], "600 K": [0.064, 0.62, 5.4, null], "900 K": [0.059, 0.58, 5.4, 51]}, "third": {"300 K": [0.062, 0.6, 5.2, null], "600 K": [0.058, 0.57, 5.3, null], "900 K": [0.055, 0.55, 5.4, 50]}}, "fermi_level_above_the_conduction_band_bottom_eV": {"300 K": [-0.04, 0.04, 0.21, null], "600 K": [-0.13, -0.01, 0.19, null], "900 K": [-0.26, -0.08, 0.15, 0.49]}, "conductivity_mass_in_electron_masses": {"300 K": [0.32, 0.32, 0.38, null], "600 K": [0.34, 0.35, 0.39, null], "900 K": [0.37, 0.38, 0.41, 0.5]}, "seebeck_mass_in_electron_masses": {"300 K": [0.32, 0.32, 0.41, null], "600 K": [0.36, 0.37, 0.5, null], "900 K": [0.46, 0.48, 0.62, 1.2]}, "highest_power_factor_over_relaxation_time_1e10_W_per_m_K2_s": {"300 K": 8.1, "600 K": 29, "900 K": 57}, "doping_at_that_power_factor_per_cm3": {"300 K": 8e+20, "600 K": 9e+20, "900 K": 1e+21}, "seebeck_coefficient_at_that_power_factor_microvolt_per_K": {"300 K": -40, "600 K": -74, "900 K": -100}, "with_a_coefficient_of_at_least_100_microvolt_per_K": {"highest_power_factor_over_relaxation_time_1e10_W_per_m_K2_s": {"300 K": 2.4, "600 K": 20}, "doping_at_that_power_factor_per_cm3": {"300 K": 2e+19, "600 K": 3e+20}, "seebeck_coefficient_at_that_power_factor_microvolt_per_K": {"300 K": -129, "600 K": -101}}, "gap_of_these_bands_eV": 3.0}, "structure": {"cell": {"a": 7.628, "b": 10.602, "c": 5.439, "beta": 134.18}, "sites": [["Zn", "2a", 0, 0, 0], ["Al", "2a", 0, 0.4998, 0], ["Al", "2b", 0, 0.7402, 0.5], ["Se", "4c", 0.2345, 0.3641, 0.4903], ["S", "4c", 0.2372, 0.624, 0.9884]], "relaxed_in": "r²SCAN", "starting_structure": "a calculated one from the Materials Project"}, "ground_state": {"method": "r²SCAN", "program": "dft", "energy_above_hull_meV_per_atom": 9, "magnetic_order": "none"}, "notes_on_the_results": {"notes": ["The bands have a gap of 3.00 eV, against a gap of 3.01 eV without spin–orbit coupling.", "Within 0.3 eV of their bottom, the conduction bands have minima at Γ (one valley), at the zone-boundary point k = (0, 1, 0) (one valley, 0.26 eV higher) and at Γ (one valley, 0.27 eV higher). Here k is in the reciprocal axes of the conventional cell. Valleys with a barrier of under 15 meV between them count as one.", "A null Seebeck coefficient at one doping is where the Fermi level would lie over 0.5 eV beyond the gap, which wasn't calculated.", "The highest power factor is sought among the dopings of 10¹⁷ to 10²¹ per cm³ that give the coefficient the carriers' own sign, and leave the Fermi level within 0.5 eV of the gap. At 300, 600 and 900 K it is still rising at one of those limits. At 300 and 600 K its coefficient is under 100 μV/K in size, so the carriers' own conduction of heat would leave a poor thermoelectric.", "The remaining notes are on the crystal's structure and ground state.", "Learned potentials relaxed some other structures of this formula and put them higher, and DFT didn't calculate them, so one may still be lower."]}, "run_times": {"this_property": ["r²SCAN+SOC single point with band energies, 3 runs (7 atoms, 75 k-points): from 16 s (bands at 75 k-points) to 35 s (bands at 259 k-points) on 16 vCPUs (AMD EPYC), summing to 80 s.", "BoltzTraP2, band interpolation and Boltzmann transport (7 atoms, 16 bands, 519 irreducible k-points): 14 s on 4 vCPUs (AMD EPYC).", "BoltzTraP2, band interpolation and search for valleys (7 atoms, 16 bands, 519 irreducible k-points): 8 s on 4 vCPUs (AMD EPYC).", "Together these used 23 vCPU-minutes."]}}